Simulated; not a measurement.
{"series": "Ions by the loss of NH2 from SiF₃₋ₙ(NH2)ₙ, in the gas", "what_changes": "the number of F ligands that NH2 replaces, n", "about": "These values are gathered from the members' own records, and the series may have further members that aren't given here. A pair of members is compared in the methods that have both. The methods disagree on it if two put it in opposite orders, each by more than any stated margin, and it's otherwise too close to tell if one is within that margin. Signs are counted likewise. A percentage is null where the mean size is within the margin. Agreement between methods doesn't show that they're right.", "quantities": [{"quantity": "the threshold at 0 K of dissociative attachment, with the electron on what is lost, in eV", "methods_and_checks": ["A threshold is the least energy that an electron has to bring for the parts at rest, with no barrier or resonance calculated, and a negative one means that the step gives out energy. Single points in PySCF, in a triple-zeta basis with diffuse functions (quadruple zeta for CCSD(T)), on ωB97X-D3(BJ) structures, with a shared spin–orbit shift and, unless the value is vertical, zero-point energy. A member may never have been made. Each ion has the lowest form that any start reached. Other isomers weren't searched for, and may lie lower. Thresholds of attachment aren't checked against measurements."], "members": [{"member": "e⁻ + SiF2(NH2) → SiF2 + NH2⁻", "ωB97M-V": 1.71, "PBE0-D3(BJ)": 2.11, "r²SCAN-D4": 2.21, "B2GP-PLYP-D3(BJ)": 1.93, "CCSD(T)": 1.8}, {"member": "e⁻ + SiF(NH2)2 → SiF(NH2) + NH2⁻", "ωB97M-V": 1.67, "PBE0-D3(BJ)": 2.04, "r²SCAN-D4": 2.09, "B2GP-PLYP-D3(BJ)": 1.86, "CCSD(T)": 1.74}, {"member": "e⁻ + Si(NH2)3 → Si(NH2)2 + NH2⁻", "ωB97M-V": 1.6, "PBE0-D3(BJ)": 1.94, "r²SCAN-D4": 1.97, "B2GP-PLYP-D3(BJ)": 1.76, "CCSD(T)": 1.64}], "agreement": {"margin": 0.05, "all methods": {"on_each_member's_sign": {"agree": 3, "disagree": 0}, "on_each_pair's_order": {"agree": 2, "disagree": 0, "too_close_to_tell": 1}}, "PBE0-D3(BJ) against ωB97M-V": {"on_each_member's_sign": {"agree": 3, "disagree": 0}, "on_each_pair's_order": {"agree": 2, "disagree": 0, "too_close_to_tell": 1}, "mean_difference": 0.37, "mean_absolute_difference_as_percent_of_the_mean_size": 22.3, "mean_absolute_difference_in_changes_between_members_as_percent_of_their_mean_size": 54.5}, "r²SCAN-D4 against ωB97M-V": {"on_each_member's_sign": {"agree": 3, "disagree": 0}, "on_each_pair's_order": {"agree": 2, "disagree": 0, "too_close_to_tell": 1}, "mean_difference": 0.43, "mean_absolute_difference_as_percent_of_the_mean_size": 25.9, "mean_absolute_difference_in_changes_between_members_as_percent_of_their_mean_size": 118.2}, "B2GP-PLYP-D3(BJ) against ωB97M-V": {"on_each_member's_sign": {"agree": 3, "disagree": 0}, "on_each_pair's_order": {"agree": 2, "disagree": 0, "too_close_to_tell": 1}, "mean_difference": 0.19, "mean_absolute_difference_as_percent_of_the_mean_size": 11.4, "mean_absolute_difference_in_changes_between_members_as_percent_of_their_mean_size": 54.5}, "CCSD(T) against ωB97M-V": {"on_each_member's_sign": {"agree": 3, "disagree": 0}, "on_each_pair's_order": {"agree": 2, "disagree": 0, "too_close_to_tell": 1}, "mean_difference": 0.0667, "mean_absolute_difference_as_percent_of_the_mean_size": 4.0, "mean_absolute_difference_in_changes_between_members_as_percent_of_their_mean_size": 45.5}}}, {"quantity": "the threshold at 0 K of dissociative ionisation, in eV", "methods_and_checks": ["A threshold is the least energy that an electron has to bring for the parts at rest, with no barrier or resonance calculated, and a negative one means that the step gives out energy. Single points in PySCF, in a triple-zeta basis with diffuse functions (quadruple zeta for CCSD(T)), on ωB97X-D3(BJ) structures, with a shared spin–orbit shift and, unless the value is vertical, zero-point energy. A member may never have been made. Each ion has the lowest form that any start reached. Other isomers weren't searched for, and may lie lower. The check that follows covers only the members that are marked as within it. On 16 measured thresholds of dissociative ionisation (of halomethanes, three hydrides and three carbonyls), ωB97M-V is off by a mean of 0.25 eV (2.1%), which passes the limit of 3% that was set beforehand, as do its trends."], "members": [{"member": "e⁻ + SiF2(NH2) → SiF2⁺ + NH2 + 2 e⁻", "ωB97M-V": 13.17, "PBE0-D3(BJ)": 13.27, "r²SCAN-D4": 13.18, "B2GP-PLYP-D3(BJ)": 13.21, "CCSD(T)": 13.29}, {"member": "e⁻ + SiF(NH2)2 → SiF(NH2)⁺ + NH2 + 2 e⁻", "ωB97M-V": 11.71, "PBE0-D3(BJ)": 11.76, "r²SCAN-D4": 11.67, "B2GP-PLYP-D3(BJ)": 11.72, "CCSD(T)": 11.81}, {"member": "e⁻ + Si(NH2)3 → Si(NH2)2⁺ + NH2 + 2 e⁻", "ωB97M-V": 10.55, "PBE0-D3(BJ)": 10.56, "r²SCAN-D4": 10.48, "B2GP-PLYP-D3(BJ)": 10.54, "CCSD(T)": 10.63}], "agreement": {"margin": 0.05, "all methods": {"on_each_member's_sign": {"agree": 3, "disagree": 0}, "on_each_pair's_order": {"agree": 3, "disagree": 0}}, "PBE0-D3(BJ) against ωB97M-V": {"on_each_member's_sign": {"agree": 3, "disagree": 0}, "on_each_pair's_order": {"agree": 3, "disagree": 0}, "mean_difference": 0.0533, "mean_absolute_difference_as_percent_of_the_mean_size": 0.5, "mean_absolute_difference_in_changes_between_members_as_percent_of_their_mean_size": 3.4}, "r²SCAN-D4 against ωB97M-V": {"on_each_member's_sign": {"agree": 3, "disagree": 0}, "on_each_pair's_order": {"agree": 3, "disagree": 0}, "mean_difference": -0.0333, "mean_absolute_difference_as_percent_of_the_mean_size": 0.3, "mean_absolute_difference_in_changes_between_members_as_percent_of_their_mean_size": 3.1}, "B2GP-PLYP-D3(BJ) against ωB97M-V": {"on_each_member's_sign": {"agree": 3, "disagree": 0}, "on_each_pair's_order": {"agree": 3, "disagree": 0}, "mean_difference": 0.0133, "mean_absolute_difference_as_percent_of_the_mean_size": 0.2, "mean_absolute_difference_in_changes_between_members_as_percent_of_their_mean_size": 1.9}, "CCSD(T) against ωB97M-V": {"on_each_member's_sign": {"agree": 3, "disagree": 0}, "on_each_pair's_order": {"agree": 3, "disagree": 0}, "mean_difference": 0.1, "mean_absolute_difference_as_percent_of_the_mean_size": 0.8, "mean_absolute_difference_in_changes_between_members_as_percent_of_their_mean_size": 1.5}}}, {"quantity": "the threshold at 0 K of dissociative attachment, with the electron on what remains, in eV", "methods_and_checks": ["A threshold is the least energy that an electron has to bring for the parts at rest, with no barrier or resonance calculated, and a negative one means that the step gives out energy. Single points in PySCF, in a triple-zeta basis with diffuse functions (quadruple zeta for CCSD(T)), on ωB97X-D3(BJ) structures, with a shared spin–orbit shift and, unless the value is vertical, zero-point energy. A member may never have been made. Each ion has the lowest form that any start reached. Other isomers weren't searched for, and may lie lower. Thresholds of attachment aren't checked against measurements."], "members": [{"member": "e⁻ + SiF2(NH2) → SiF2⁻ + NH2", "ωB97M-V": 2.18, "PBE0-D3(BJ)": 2.2, "r²SCAN-D4": 2.24, "B2GP-PLYP-D3(BJ)": 2.31, "CCSD(T)": 2.27}, {"member": "e⁻ + SiF(NH2)2 → SiF(NH2)⁻ + NH2", "ωB97M-V": 2.74, "PBE0-D3(BJ)": 2.75, "r²SCAN-D4": 2.76, "B2GP-PLYP-D3(BJ)": 2.85, "CCSD(T)": 2.79}], "agreement": {"margin": 0.05, "all methods": {"on_each_member's_sign": {"agree": 2, "disagree": 0}, "on_each_pair's_order": {"agree": 1, "disagree": 0}}, "PBE0-D3(BJ) against ωB97M-V": {"on_each_member's_sign": {"agree": 2, "disagree": 0}, "on_each_pair's_order": {"agree": 1, "disagree": 0}, "mean_difference": 0.015, "mean_absolute_difference_as_percent_of_the_mean_size": 0.6, "mean_absolute_difference_in_changes_between_members_as_percent_of_their_mean_size": 1.8}, "r²SCAN-D4 against ωB97M-V": {"on_each_member's_sign": {"agree": 2, "disagree": 0}, "on_each_pair's_order": {"agree": 1, "disagree": 0}, "mean_difference": 0.04, "mean_absolute_difference_as_percent_of_the_mean_size": 1.6, "mean_absolute_difference_in_changes_between_members_as_percent_of_their_mean_size": 7.1}, "B2GP-PLYP-D3(BJ) against ωB97M-V": {"on_each_member's_sign": {"agree": 2, "disagree": 0}, "on_each_pair's_order": {"agree": 1, "disagree": 0}, "mean_difference": 0.12, "mean_absolute_difference_as_percent_of_the_mean_size": 4.9, "mean_absolute_difference_in_changes_between_members_as_percent_of_their_mean_size": 3.6}, "CCSD(T) against ωB97M-V": {"on_each_member's_sign": {"agree": 2, "disagree": 0}, "on_each_pair's_order": {"agree": 1, "disagree": 0}, "mean_difference": 0.07, "mean_absolute_difference_as_percent_of_the_mean_size": 2.8, "mean_absolute_difference_in_changes_between_members_as_percent_of_their_mean_size": 7.1}}}]}